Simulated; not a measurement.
{"formula": "CsTlI4", "space_group": "P2_1/c", "property": "Bader charges", "method": {"name": "r²SCAN+rVV10, with Bader's analysis of the density", "program": "our DFT code", "known_error": "In our tests on over 100 crystals, our DFT code's and VASP's mean charges of an element differed by 0.01 e in the median, and by about 0.3 e at most, in perchlorates, where our DFT code's match a calculation with all the electrons."}, "notes": ["Sites are numbered by element in the order of the structure's list, and are given only where an element's atoms differ by 0.05 e or more.", "A Bader charge is not an oxidation state: in a salt it's usually smaller, and in an alloy it also counts how the atoms share the space.", "Our own script averages the atoms' charges, and gives any maximum of the density on a bond between two like atoms of a non-metal or metalloid to those atoms.", "The values leave out spin–orbit coupling.", "The remaining notes are on the crystal's structure and ground state.", "The gap of a halide in r²SCAN+rVV10 is typically 25 to 35% too narrow, by our tests.", "With spin–orbit coupling a gap in r²SCAN+rVV10 is usually too narrow, so it needn't be nearer the real one than the gap without."], "caution": "The crystal's structure or ground state is in some doubt; see the notes after the results.", "structure": {"cell": {"a": 7.224, "b": 18.66, "c": 8.445, "beta": 104.43}, "sites": [["Cs", "4e", 0.1898, 0.1322, 0.2902], ["Tl", "4e", 0.1876, 0.6276, 0.7965], ["I", "4e", 0.209, 0.1564, 0.7931], ["I", "4e", 0.2758, 0.5459, 0.0857], ["I", "4e", 0.2768, 0.5441, 0.5521], ["I", "4e", 0.3492, 0.7367, 0.3635]], "relaxed_in": "r²SCAN+rVV10", "starting_structure": "a calculated one from the Materials Project"}, "values": {"mean_charges_e": {"Cs": 0.85, "Tl": 0.75, "I": -0.4}, "charges_of_unlike_sites_e": {"I1": -0.44, "I2": -0.42, "I3": -0.36, "I4": -0.38}, "mean_basin_volumes_Å3": {"Cs": 42.8, "Tl": 26.8, "I": 50.9}}, "ground_state": {"method": "r²SCAN+rVV10", "program": "our DFT code", "energy_above_hull_meV_per_atom": 24, "magnetic_order": "none"}, "notes_on_the_results": {"notes": ["The remaining notes are on the crystal's structure and ground state.", "The ground state's band edges weren't searched for again with spin–orbit coupling, so its gap with that may be too wide."]}, "run_times": {"this_property": ["Our DFT code, r²SCAN+rVV10 single point with Bader charges (24 atoms, 40 k-points): 41 s on 16 vCPUs (AMD EPYC)."]}}